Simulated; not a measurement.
{"formula": "K3BiPu2O9", "space_group": "Cm", "property": "band gap", "method": {"name": "HSE06, without phonons or spin–orbit coupling", "program": "dft", "known_error": "We have no test on such magnets, and in our tests on four magnetic dioxides of actinides HSE06 missed the measured gap by 0.3 eV on average."}, "notes": ["Whether the gap is direct is judged in the zone of the magnetic cell, which is twice as large as the crystal's primitive cell and folds its bands.", "Spin–orbit coupling, which is left out, splits a partly filled f shell, and may change this gap markedly.", "The remaining notes are on the crystal's structure and ground state.", "A partly filled 5f shell has several states in r²SCAN, and a calculation can end in one that is up to 0.1 eV per atom above the lowest, with another gap and another ranking of the magnetic orders. An order of the 5f electrons can distort a crystal far more here than it really does: in our tests it strained a cubic one by 3.5%.", "r²SCAN puts the filled 5f levels of plutonium too high and the empty ones too low, so the real gap may be much wider than r²SCAN's, as it was by 1.5 to 2 eV in our tests of three dioxides.", "r²SCAN can choose the wrong magnetic order, or give one to a crystal that really has none."], "caution": "The crystal's structure or ground state is in some doubt; see the notes after the results.", "structure": {"cell": {"a": 10.568, "b": 6.097, "c": 7.579, "beta": 90.79}, "sites": [["K", "2a", 0, 0, 0], ["K", "2a", 0.3301, 0, 0.6608], ["K", "2a", 0.665, 0, 0.317], ["Bi", "2a", 0.3444, 0, 0.1606], ["Pu", "2a", 0.6596, 0, 0.8189], ["Pu", "2a", 0.9921, 0, 0.4985], ["O", "2a", 0.144, 0, 0.3788], ["O", "2a", 0.506, 0, 0.0053], ["O", "2a", 0.8361, 0, 0.624], ["O", "4b", 0.0737, 0.2614, 0.6736], ["O", "4b", 0.2464, 0.2737, 0.9523], ["O", "4b", 0.4195, 0.2552, 0.3297]], "relaxed_in": "r²SCAN", "starting_structure": "a calculated one from the Alexandria database"}, "values": {"band_gap_eV": 2.01, "gap_type": "indirect", "least_direct_gap_eV": 2.19, "band_gap_with_spin_orbit_eV": null}, "ground_state": {"method": "r²SCAN", "program": "dft", "energy_above_hull_meV_per_atom": 33, "band_gap_eV": 0.86, "band_gap_with_spin_orbit_eV": 0.63, "magnetic_order": "antiferromagnetic"}, "notes_on_the_results": {"notes": ["HSE06 with spin–orbit coupling isn't set up here for magnets. The change that the coupling makes in r²SCAN would leave a gap of 1.78 eV, but what it does to this partly filled shell there needn't hold in HSE06.", "The remaining notes are on the crystal's structure and ground state.", "The crystal's relaxation began in space group P-3m1 with 15 atoms in the primitive cell, and didn't keep that symmetry.", "The ground state's moments on plutonium are the spins alone, without the orbital moments that spin–orbit coupling brings. The real moments on plutonium, and their order, may be quite different, or they may vanish."]}, "run_times": {"this_property": ["HSE06 single point with band energies (30 atoms, 24 k-points, bands at 5 k-points, spin-polarised): 22 min on 32 vCPUs (Intel Xeon).", "PBEsol+U single point, 2 runs (30 atoms, 9 k-points, spin-polarised): 64 s to 2.6 min each on 4 vCPUs (Intel Xeon).", "PBEsol+U search for the lowest filling of the orbitals (30 atoms, 9 k-points, spin-polarised, light settings): 16 min on 4 vCPUs (Intel Xeon).", "HSE06 single point with band energies, with its SCF unconverged, 2 runs (30 atoms, 24 k-points, bands at 5 k-points, spin-polarised): 4.7 to 9.3 min each on 32 vCPUs (Intel Xeon).", "Together these used 21 vCPU-hours."]}}